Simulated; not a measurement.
{"formula": "YTaN2", "space_group": "Pnma", "property": "vacancy", "of": {"defect": "Y vacancy", "charge": 0}, "method": {"name": "r²SCAN supercell, relaxed in a fixed cell", "program": "dft", "known_error": "In 25 pure metals the vacancy's energy was 0.3 eV from the measured one on average and up to 1.1 eV off; no alloy or metallic compound was checked, and of magnetic compounds only two oxides, whose O vacancies were 0.3 and 0.9 eV too high."}, "notes": ["It is in a supercell of 96 atoms that repeats every 11.2 Å.", "In the compound the chemical potential of Y is at most its element's, and wherever it is lower, the vacancy costs less by as much.", "The values leave out spin–orbit coupling."], "caution": "The crystal's structure or ground state is in some doubt; see the notes after the results.", "values": {"formation_energy_with_its_atom_put_in_its_element_eV": 4.11, "the_same_with_no_atom_moved_eV": 5.28, "element_as": "hcp Y (space group P6_3/mmc, ferromagnetic in r²SCAN, unlike the real metal; the moments lower that metal by about 40 meV per Y atom)", "change_of_net_moment_muB": 0.0}, "structure": {"cell": {"a": 5.65, "b": 3.228, "c": 11.004}, "sites": [["Y", "4c", 0.0891, 0.25, 0.1361], ["Ta", "4c", 0.4196, 0.25, 0.8854], ["N", "4c", 0.1625, 0.25, 0.758], ["N", "4c", 0.2407, 0.25, 0.4971]], "relaxed_in": "r²SCAN", "starting_structure": "a calculated one from the Alexandria database"}, "ground_state": {"method": "r²SCAN", "program": "dft", "energy_above_hull_meV_per_atom": 26, "magnetic_order": "none"}, "notes_on_the_results": {"notes": ["Relaxing moves the nearest atoms: 7 N by 0.05 to 0.16 Å outwards.", "A learned potential (PET-OMat) gave DFT its first guess, and found no other low minimum by pushing the atoms around this vacancy.", "The remaining notes are on the crystal's structure and ground state.", "The ground state's bands, in r²SCAN, touch or overlap only slightly, and that functional can close a real gap."]}, "run_times": {"this_property": ["The learned potential PET-OMat, relaxations of a supercell with a vacancy (95 atoms, 1 defect position): 40 s on 16 vCPUs (AMD EPYC).", "r²SCAN relaxation in a fixed cell, 2 runs (16 k-points): 51 s (96 atoms, 5 steps) and 70 s (95 atoms, 8 steps) on 16 vCPUs (AMD EPYC).", "r²SCAN single point, 4 runs (95 atoms): from 41 s (16 k-points) to 4.2 min (5×5×5 k-mesh) on 16 vCPUs (AMD EPYC), summing to 8.0 min.", "r²SCAN single point, 2 runs (16 atoms): 18 s (96 k-points) and 49 s (750 k-points) on 4 vCPUs (Intel Xeon 6975P-C).", "Together these used 2.9 vCPU-hours.", "Its runs, timed or not, include those on the perfect crystal, but not any shared ones behind its element's energy."]}}